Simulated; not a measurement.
{"formula": "Nb3Sn", "space_group": "Pm-3n", "property": "sound speeds, the Debye temperature, and rough estimates of the thermal conductivity", "method": {"name": "Christoffel's equation for sound, starting from the crystal as relaxed in r²SCAN", "program": "VASP 6.6.1", "in_general": "The elastic constants, from strained cells in the ground state's own method, give the speeds and the Debye temperature. Cahill's model gives the conductivity of a glass, and Slack's formula a rough one for the crystal, with no scattering calculated and the anharmonicity guessed from Poisson's ratio. In our test on 51 measured crystals, with r²SCAN's elastic constants, Slack's was typically off by a factor of 2.6, either way. The ground state's own program gives the stresses. Our own scripts fit the elastic constants to them, and apply the published formulas."}, "structure": {"cell": {"a": 5.304}, "sites": [["Nb", "6c", 0.25, 0, 0.5], ["Sn", "2a", 0, 0, 0]], "relaxed_in": "r²SCAN", "starting_structure": "a measured one from the Crystallography Open Database"}, "values": {"longitudinal_sound_speed_of_a_polycrystal_in_km/s": null, "shear_sound_speed_of_a_polycrystal_in_km/s": null, "Debye_mean_of_the_sound_speeds_in_km/s": null, "highest_sound_speed_in_any_direction_in_km/s": null, "lowest_sound_speed_in_any_direction_in_km/s": null, "acoustic_impedance_of_a_polycrystal_in_MRayl": null, "Debye_temperature_from_the_elastic_constants_in_K": null, "least_lattice_thermal_conductivity_at_300_K_by_Cahill's_model_in_W/(m_K)": null, "lattice_thermal_conductivity_at_300_K_by_Slack's_formula_in_W/(m_K)": null}, "notes_on_the_results": {"notes": ["Sound, from the elastic constants by VASP's r²SCAN: not settled. A strained cell lies 1.5 meV per atom lower than it would if its stress were linear in the strain, so the stresses give no reliable elastic constants. That can happen where a strain lets an open shell's orbitals or spins settle into another state, or where the crystal is near an instability."]}, "run_times": {"this_calculation": ["The learned potential PET-OMat, finite-difference Hessian to precondition DFT's relaxation, 5 runs (8 atoms): 1 to 11 s each on 4 vCPUs (Intel Xeon), summing to 43 s.", "VASP, r²SCAN relaxation in a fixed cell for the elastic constants, 4 runs (8 atoms, 13×13×13 k-mesh, spin-polarised): from 99 min (6 steps) to 6.7 h (10 steps) on 32 vCPUs, summing to 14 h.", "VASP, r²SCAN relaxation in a fixed cell for the elastic constants (8 atoms, 13×13×13 k-mesh, spin-polarised, 1 step): 5.5 min on 16 vCPUs (AMD EPYC).", "Together these used 435 vCPU-hours."]}}